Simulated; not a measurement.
{"formula": "Cu2PuI8", "space_group": "C2/m", "property": "Bader charges", "method": {"name": "r²SCAN+U+rVV10 (U = 3 eV on Cu), with Bader's analysis of the density", "program": "our DFT code", "known_error": "In our tests on over 100 crystals, our DFT code's and VASP's mean charges of an element differed by 0.01 e in the median, and by about 0.3 e at most, in perchlorates, where our DFT code's match a calculation with all the electrons."}, "notes": ["Sites are numbered by element in the order of the structure's list, and are given only where an element's atoms differ by 0.05 e or more.", "A Bader charge is not an oxidation state: in a salt it's usually smaller, and in an alloy it also counts how the atoms share the space.", "Our own script averages the atoms' charges, and gives any maximum of the density on a bond between two like atoms of a non-metal or metalloid to those atoms.", "The values leave out spin–orbit coupling.", "The remaining notes are on the crystal's structure and ground state.", "A partly filled 5f shell has several states in r²SCAN, and a calculation can end in one that is up to 0.1 eV per atom above the lowest, with another gap and another ranking of the magnetic orders.", "r²SCAN puts the filled 5f levels of plutonium too high and the empty ones too low, so the real gap may be much wider than r²SCAN's, as it was by 1.5 to 2 eV in our tests of three dioxides.", "The ground state's band edges weren't searched for again with spin–orbit coupling, so its gap with that may be too wide. The ground state's two gaps alone don't show whether spin–orbit coupling has inverted the bands.", "r²SCAN+U+rVV10 can choose the wrong magnetic order, or give one to a crystal that really has none."], "caution": "The crystal's structure or ground state is in some doubt; see the notes after the results.", "structure": {"cell": {"a": 11.656, "b": 11.376, "c": 6.695, "beta": 103.25}, "sites": [["Cu", "4i", 0.185, 0, 0.6817], ["Pu", "2a", 0, 0, 0], ["I", "4i", 0.2322, 0, 0.3247], ["I", "4i", 0.4241, 0, 0.8062], ["I", "8j", 0.1021, 0.1904, 0.7886]], "relaxed_in": "r²SCAN+U+rVV10 (U = 3 eV on Cu)", "starting_structure": "a calculated one from the Alexandria database"}, "values": {"mean_charges_e": {"Cu": 0.35, "Pu": 1.79, "I": -0.31}, "charges_of_unlike_sites_e": {"I1": -0.41, "I2": -0.04, "I3": -0.4}, "mean_basin_volumes_Å3": {"Cu": 16.1, "Pu": 20.8, "I": 46.1}}, "ground_state": {"method": "r²SCAN+U+rVV10", "program": "our DFT code", "energy_above_hull_meV_per_atom": 44, "magnetic_order": "antiferromagnetic"}, "notes_on_the_results": {"notes": ["The basins leave out 2% of the cell, where the density is under 0.001 electrons per bohr³.", "The remaining notes are on the crystal's structure and ground state.", "The ground state's moments on plutonium are the spins alone, without the orbital moments that spin–orbit coupling brings. The real moments on plutonium, and their order, may be quite different, or they may vanish."]}, "run_times": {"this_property": ["Our DFT code, r²SCAN+U+rVV10 single point with Bader charges (22 atoms, 48 k-points, spin-polarised): 4.2 min on 16 vCPUs (Intel Xeon)."]}}